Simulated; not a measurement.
{"series": "Al0.75Sc0.25N with n As on anion sites, in a cell of 48 formula units, stress-free", "what_changes": "the number n", "about": "These values are gathered from the members' own records, and the series may have further members that aren't given here. A pair of members is compared in the methods that have both. The methods disagree on it if two put it in opposite orders, each by more than any stated margin, and it's otherwise too close to tell if one is within that margin. Signs are counted likewise. A percentage is null where the mean size is within the margin. Agreement between methods doesn't show that they're right.", "quantities": [{"quantity": "the rock salt phase's energy over the wurtzite phase's, in meV per formula unit", "methods_and_checks": ["DFT, from structures that the learned potential PET-MAD proposed. Each semilocal functional has its own relaxations, and any other method is a single point on those of r²SCAN+rVV10. Rock salt's cations are always quasi-random. The nearest checks against measurements follow, for r²SCAN+rVV10. The dopant's share past which rock salt is lower than wurtzite, against where it first appears in films: 33% off on 4 values (mark 25%). This missed our marks. It's 49% against 35 to 40% in AlScN, 37% against 58% in ZnMgO, and 19% against 30% in AlCrN."], "members": [{"member": "n = 0 (Al36Sc12N48)", "r²SCAN+rVV10": 157.7, "r²SCAN": 202.4, "PBEsol": 74.5, "LDA": 53.4, "HSE06": 160.3}, {"member": "n = 1 (Al36Sc12N47As)", "r²SCAN+rVV10": 226.1, "r²SCAN": 269.6, "PBEsol": 138.9, "LDA": 120.5, "HSE06": 230.3}, {"member": "n = 2 (Al36Sc12N46As2)", "r²SCAN+rVV10": 269.1, "r²SCAN": 311.5, "PBEsol": 179.0, "LDA": 163.1, "HSE06": 273.0}, {"member": "n = 4 (Al36Sc12N44As4)", "r²SCAN+rVV10": 307.2, "r²SCAN": 341.6, "PBEsol": 221.1, "LDA": 210.9, "HSE06": 308.3}], "agreement": {"margin": 2.0, "all methods": {"on_each_member's_sign": {"agree": 4, "disagree": 0}, "on_each_pair's_order": {"agree": 6, "disagree": 0}}, "r²SCAN against r²SCAN+rVV10": {"on_each_member's_sign": {"agree": 4, "disagree": 0}, "on_each_pair's_order": {"agree": 6, "disagree": 0}, "mean_difference": 41.3, "mean_absolute_difference_as_percent_of_the_mean_size": 17.2, "mean_absolute_difference_in_changes_between_members_as_percent_of_their_mean_size": 6.5}, "PBEsol against r²SCAN+rVV10": {"on_each_member's_sign": {"agree": 4, "disagree": 0}, "on_each_pair's_order": {"agree": 6, "disagree": 0}, "mean_difference": -86.7, "mean_absolute_difference_as_percent_of_the_mean_size": 36.1, "mean_absolute_difference_in_changes_between_members_as_percent_of_their_mean_size": 4.4}, "LDA against r²SCAN+rVV10": {"on_each_member's_sign": {"agree": 4, "disagree": 0}, "on_each_pair's_order": {"agree": 6, "disagree": 0}, "mean_difference": -103.0, "mean_absolute_difference_as_percent_of_the_mean_size": 42.9, "mean_absolute_difference_in_changes_between_members_as_percent_of_their_mean_size": 6.2}, "HSE06 against r²SCAN+rVV10": {"on_each_member's_sign": {"agree": 4, "disagree": 0}, "on_each_pair's_order": {"agree": 6, "disagree": 0}, "mean_difference": 2.95, "mean_absolute_difference_as_percent_of_the_mean_size": 1.2, "mean_absolute_difference_in_changes_between_members_as_percent_of_their_mean_size": 2.2}}}, {"quantity": "the wurtzite phase's gap, in eV", "methods_and_checks": ["DFT, from structures that the learned potential PET-MAD proposed. Each semilocal functional has its own relaxations, and any other method is a single point on those of r²SCAN+rVV10. The gap counts a defect's level. The nearest checks against measurements follow. The HSE06 gap, against AlScN, AlBN, AlYN and ZnMgO films: 12% off on 13 values (mark 10%); the changes are 39% off; 7 of 8 go the right way. This missed our marks."], "members": [{"member": "n = 0 (Al36Sc12N48)", "r²SCAN+rVV10": 3.93, "r²SCAN": 3.97, "PBEsol": 3.43, "LDA": 3.4, "HSE06": 4.81}, {"member": "n = 1 (Al36Sc12N47As)", "r²SCAN+rVV10": 3.09, "r²SCAN": 3.12, "PBEsol": 2.64, "LDA": 2.59, "HSE06": 3.85}, {"member": "n = 2 (Al36Sc12N46As2)", "r²SCAN+rVV10": 2.89, "r²SCAN": 2.91, "PBEsol": 2.46, "LDA": 2.42, "HSE06": 3.62}, {"member": "n = 4 (Al36Sc12N44As4)", "r²SCAN+rVV10": 1.9, "r²SCAN": 1.93, "PBEsol": 1.49, "LDA": 1.44, "HSE06": 2.47}], "agreement": {"margin": 0.03, "all methods": {"on_each_member's_sign": {"agree": 4, "disagree": 0}, "on_each_pair's_order": {"agree": 6, "disagree": 0}}, "r²SCAN against r²SCAN+rVV10": {"on_each_member's_sign": {"agree": 4, "disagree": 0}, "on_each_pair's_order": {"agree": 6, "disagree": 0}, "mean_difference": 0.03, "mean_absolute_difference_as_percent_of_the_mean_size": 1.0, "mean_absolute_difference_in_changes_between_members_as_percent_of_their_mean_size": 1.0}, "PBEsol against r²SCAN+rVV10": {"on_each_member's_sign": {"agree": 4, "disagree": 0}, "on_each_pair's_order": {"agree": 6, "disagree": 0}, "mean_difference": -0.447, "mean_absolute_difference_as_percent_of_the_mean_size": 15.2, "mean_absolute_difference_in_changes_between_members_as_percent_of_their_mean_size": 4.6}, "LDA against r²SCAN+rVV10": {"on_each_member's_sign": {"agree": 4, "disagree": 0}, "on_each_pair's_order": {"agree": 6, "disagree": 0}, "mean_difference": -0.49, "mean_absolute_difference_as_percent_of_the_mean_size": 16.6, "mean_absolute_difference_in_changes_between_members_as_percent_of_their_mean_size": 3.8}, "HSE06 against r²SCAN+rVV10": {"on_each_member's_sign": {"agree": 4, "disagree": 0}, "on_each_pair's_order": {"agree": 6, "disagree": 0}, "mean_difference": 0.735, "mean_absolute_difference_as_percent_of_the_mean_size": 24.9, "mean_absolute_difference_in_changes_between_members_as_percent_of_their_mean_size": 15.3}}}, {"quantity": "the barrier to uniform reversal by the layered hexagonal structure, in meV per formula unit", "methods_and_checks": ["DFT, from structures that the learned potential PET-MAD proposed. Each semilocal functional has its own relaxations, and any other method is a single point on those of r²SCAN+rVV10. A barrier is its top over the starting state, so it leaves out the larger climb from any lower structure on the way. Barriers have no measured values. The nearest checks against measurements follow, for r²SCAN+rVV10. The steepest slope of a uniform reversal's energy against its polarisation, in stress-free cells, against alloy films' coercive fields: 4.0 times as large on 9 values (mark 50%). This missed our marks. In clamped AlScN it's 6 times. Films switch by nuclei and moving walls. That slope's relative changes, against those of coercive fields: the changes are 39% off; 12 of 14 go the right way. This met our marks."], "members": [{"member": "n = 0 (Al36Sc12N48)", "r²SCAN+rVV10": 117.4, "r²SCAN": 126.8, "PBEsol": 85.4, "LDA": 79.8, "HSE06": 115.3}, {"member": "n = 1 (Al36Sc12N47As)", "r²SCAN+rVV10": 164.0, "r²SCAN": 173.6, "PBEsol": 126.4, "LDA": 121.0, "HSE06": 163.2}, {"member": "n = 2 (Al36Sc12N46As2)", "r²SCAN+rVV10": 206.6, "r²SCAN": 215.6, "PBEsol": 166.6, "LDA": 162.3, "HSE06": 206.6}, {"member": "n = 4 (Al36Sc12N44As4)", "r²SCAN+rVV10": 235.1, "r²SCAN": 242.9, "PBEsol": 191.5, "LDA": 188.8, "HSE06": 234.7}], "agreement": {"margin": 2.0, "all methods": {"on_each_member's_sign": {"agree": 4, "disagree": 0}, "on_each_pair's_order": {"agree": 6, "disagree": 0}}, "r²SCAN against r²SCAN+rVV10": {"on_each_member's_sign": {"agree": 4, "disagree": 0}, "on_each_pair's_order": {"agree": 6, "disagree": 0}, "mean_difference": 8.95, "mean_absolute_difference_as_percent_of_the_mean_size": 5.0, "mean_absolute_difference_in_changes_between_members_as_percent_of_their_mean_size": 1.5}, "PBEsol against r²SCAN+rVV10": {"on_each_member's_sign": {"agree": 4, "disagree": 0}, "on_each_pair's_order": {"agree": 6, "disagree": 0}, "mean_difference": -38.3, "mean_absolute_difference_as_percent_of_the_mean_size": 21.2, "mean_absolute_difference_in_changes_between_members_as_percent_of_their_mean_size": 9.4}, "LDA against r²SCAN+rVV10": {"on_each_member's_sign": {"agree": 4, "disagree": 0}, "on_each_pair's_order": {"agree": 6, "disagree": 0}, "mean_difference": -42.8, "mean_absolute_difference_as_percent_of_the_mean_size": 23.7, "mean_absolute_difference_in_changes_between_members_as_percent_of_their_mean_size": 6.9}, "HSE06 against r²SCAN+rVV10": {"on_each_member's_sign": {"agree": 4, "disagree": 0}, "on_each_pair's_order": {"agree": 6, "disagree": 0}, "mean_difference": -0.825, "mean_absolute_difference_as_percent_of_the_mean_size": 0.5, "mean_absolute_difference_in_changes_between_members_as_percent_of_their_mean_size": 1.7}}}, {"quantity": "the barrier on the lowest free path found, in meV per formula unit", "methods_and_checks": ["DFT, from structures that the learned potential PET-MAD proposed. Each semilocal functional has its own relaxations, and any other method is a single point on those of r²SCAN+rVV10. A barrier is its top over the starting state, so it leaves out the larger climb from any lower structure on the way. On a free path the rows of atoms needn't reverse in step, so its barrier depends on the cell's size. The main method is r²SCAN+rVV10. The other methods have only the saddle that is highest in the main one. Barriers have no measured values. The nearest checks against measurements follow, for r²SCAN+rVV10. The steepest slope of a uniform reversal's energy against its polarisation, in stress-free cells, against alloy films' coercive fields: 4.0 times as large on 9 values (mark 50%). This missed our marks. In clamped AlScN it's 6 times. Films switch by nuclei and moving walls. That slope's relative changes, against those of coercive fields: the changes are 39% off; 12 of 14 go the right way. This met our marks."], "members": [{"member": "n = 0 (Al36Sc12N48)", "r²SCAN+rVV10": 75.2, "r²SCAN": 73.2, "PBEsol": 71.4, "LDA": 73.4, "HSE06": 72.3}, {"member": "n = 1 (Al36Sc12N47As)", "r²SCAN+rVV10": 67.9, "r²SCAN": 65.6, "PBEsol": 65.6, "LDA": 67.5, "HSE06": 65.0}, {"member": "n = 2 (Al36Sc12N46As2)", "r²SCAN+rVV10": 79.2, "r²SCAN": 76.1, "PBEsol": 76.5, "LDA": 79.6, "HSE06": 76.2}, {"member": "n = 4 (Al36Sc12N44As4)", "r²SCAN+rVV10": 74.4, "r²SCAN": 71.3, "PBEsol": 71.1, "LDA": 74.1, "HSE06": 70.6}], "agreement": {"margin": 2.0, "all methods": {"on_each_member's_sign": {"agree": 4, "disagree": 0}, "on_each_pair's_order": {"agree": 5, "disagree": 0, "too_close_to_tell": 1}}, "r²SCAN against r²SCAN+rVV10": {"on_each_member's_sign": {"agree": 4, "disagree": 0}, "on_each_pair's_order": {"agree": 5, "disagree": 0, "too_close_to_tell": 1}, "mean_difference": -2.63, "mean_absolute_difference_as_percent_of_the_mean_size": 3.5, "mean_absolute_difference_in_changes_between_members_as_percent_of_their_mean_size": 11.8}, "PBEsol against r²SCAN+rVV10": {"on_each_member's_sign": {"agree": 4, "disagree": 0}, "on_each_pair's_order": {"agree": 5, "disagree": 0, "too_close_to_tell": 1}, "mean_difference": -3.03, "mean_absolute_difference_as_percent_of_the_mean_size": 4.1, "mean_absolute_difference_in_changes_between_members_as_percent_of_their_mean_size": 14.7}, "LDA against r²SCAN+rVV10": {"on_each_member's_sign": {"agree": 4, "disagree": 0}, "on_each_pair's_order": {"agree": 5, "disagree": 0, "too_close_to_tell": 1}, "mean_difference": -0.525, "mean_absolute_difference_as_percent_of_the_mean_size": 1.0, "mean_absolute_difference_in_changes_between_members_as_percent_of_their_mean_size": 19.3}, "HSE06 against r²SCAN+rVV10": {"on_each_member's_sign": {"agree": 4, "disagree": 0}, "on_each_pair's_order": {"agree": 5, "disagree": 0, "too_close_to_tell": 1}, "mean_difference": -3.15, "mean_absolute_difference_as_percent_of_the_mean_size": 4.2, "mean_absolute_difference_in_changes_between_members_as_percent_of_their_mean_size": 8.1}}}, {"quantity": "the polarisation that reverses by the layered hexagonal structure, in μC/cm²", "methods_and_checks": ["DFT, from structures that the learned potential PET-MAD proposed. Each semilocal functional has its own relaxations, and any other method is a single point on those of r²SCAN+rVV10. The nearest checks against measurements follow, for r²SCAN+rVV10. The polarisation, against the remanent one of AlScN, AlBN, AlYN, AlGdN, GaScN and ZnMgO films: 7% off on 15 values (mark 10%); the changes are 37% off; 6 of 6 go the right way. This met our marks."], "members": [{"member": "n = 0 (Al36Sc12N48)", "r²SCAN+rVV10": 116.9, "r²SCAN": 117.3, "PBEsol": 115.6, "LDA": 116.6}, {"member": "n = 1 (Al36Sc12N47As)", "r²SCAN+rVV10": 113.1, "r²SCAN": 113.5, "PBEsol": 111.9, "LDA": 113.0}, {"member": "n = 2 (Al36Sc12N46As2)", "r²SCAN+rVV10": 111.7, "r²SCAN": 111.8, "PBEsol": 110.5, "LDA": 111.9}, {"member": "n = 4 (Al36Sc12N44As4)", "r²SCAN+rVV10": 104.3, "r²SCAN": 104.5, "PBEsol": 102.8, "LDA": 104.0}], "agreement": {"margin": 0.3, "all methods": {"on_each_member's_sign": {"agree": 4, "disagree": 0}, "on_each_pair's_order": {"agree": 6, "disagree": 0}}, "r²SCAN against r²SCAN+rVV10": {"on_each_member's_sign": {"agree": 4, "disagree": 0}, "on_each_pair's_order": {"agree": 6, "disagree": 0}, "mean_difference": 0.275, "mean_absolute_difference_as_percent_of_the_mean_size": 0.2, "mean_absolute_difference_in_changes_between_members_as_percent_of_their_mean_size": 2.8}, "PBEsol against r²SCAN+rVV10": {"on_each_member's_sign": {"agree": 4, "disagree": 0}, "on_each_pair's_order": {"agree": 6, "disagree": 0}, "mean_difference": -1.3, "mean_absolute_difference_as_percent_of_the_mean_size": 1.2, "mean_absolute_difference_in_changes_between_members_as_percent_of_their_mean_size": 2.6}, "LDA against r²SCAN+rVV10": {"on_each_member's_sign": {"agree": 4, "disagree": 0}, "on_each_pair's_order": {"agree": 6, "disagree": 0}, "mean_difference": -0.125, "mean_absolute_difference_as_percent_of_the_mean_size": 0.2, "mean_absolute_difference_in_changes_between_members_as_percent_of_their_mean_size": 4.3}}}]}